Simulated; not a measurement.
{"formula": "ScPtSb", "space_group": "F-43m", "property": "band gap under pressure", "method": {"name": "r²SCAN, from cells of slightly less and more volume with the shape and atoms relaxed, at 0 K", "program": "dft", "known_error": "In our tests of r²SCAN on nine mostly stiff crystals without moments, the gap's dE/d ln V was on average 1.0 eV from the measured one and its dE/dP 7 meV per GPa, though a soft crystal's error per GPa can be many times that."}, "notes": ["The slopes leave out spin–orbit coupling, which can change them.", "The remaining notes are on the crystal's structure and ground state.", "With spin–orbit coupling a gap in r²SCAN is usually too narrow, so it needn't be nearer the real one than the gap without."], "caution": "The crystal's structure or ground state is in some doubt; see the notes after the results.", "values": {"gap_slope_with_pressure_meV_per_GPa": 9.4, "gap_slope_with_log_volume_eV": -1.16, "least_direct_gap_slope_with_log_volume_eV": -8.43, "hydrostatic_bulk_modulus_GPa": 124}, "structure": {"cell": {"a": 6.352}, "sites": [["Sc", "4a", 0, 0, 0], ["Pt", "4c", 0.25, 0.25, 0.25], ["Sb", "4b", 0.5, 0.5, 0.5]], "relaxed_in": "r²SCAN", "starting_structure": "a calculated one from the Materials Project"}, "ground_state": {"method": "r²SCAN", "program": "dft", "energy_above_hull_meV_per_atom": 0, "band_gap_eV": 0.75, "band_gap_with_spin_orbit_eV": 0.59, "magnetic_order": "none"}, "notes_on_the_results": {"notes": ["With 2% less and more volume (steps of 0.02 in ln V), and the shape and atoms relaxed, the pressure changes by +2.60 and −2.36 GPa, which is a bulk modulus of 124 GPa.", "The r²SCAN gap changes by +23 meV when squeezed and by −23 meV when stretched, so dE/d ln V is −1.16 eV and dE/dP is 9.4 meV per GPa.", "The least direct gap changes by +172 meV when squeezed and by −166 meV when stretched, so its dE/d ln V is −8.43 eV and its dE/dP is 68.0 meV per GPa.", "The remaining notes are on the crystal's structure and ground state.", "Without spin–orbit coupling, a narrow gap in r²SCAN of a compound of Sb, Te, Hg or Tl can be too wide as well as too narrow."]}, "run_times": {"this_property": ["r²SCAN relaxation in a fixed cell, 3 runs (3 atoms, 9×9×9 k-mesh, 1 step): 3 to 6 s each on 4 vCPUs (AMD EPYC), summing to 14 s.", "r²SCAN single point with band energies, 3 runs (3 atoms, 7×7×7 k-mesh, bands at 33 k-points): 2 s each on 4 vCPUs (AMD EPYC), summing to 6 s.", "Together these used 80 vCPU-seconds."]}}